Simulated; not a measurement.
{"molecule": "TiCp(OMe)", "what": "The cross section and rate for the ionisation of (cyclopentadienyl)(methoxo)titanium by electrons, with its polarisability, in the gas", "formula": "C6H8OTi", "ligands": {"Cp": "cyclopentadienyl", "OMe": "methoxo"}, "about": "Each species is calculated as one molecule in vacuum, in its lowest form found. Molecules are chosen to fill series, and some have never been made.", "series": ["The ions of MCp(OMe), in the gas", "The ions of Ti(OMe)X, in the gas", "The ions of TiCpX, in the gas", "The ions of TiCp₂₋ₙ(OMe)ₙ, in the gas", "The ions of TiCp(OMe)ₙ, in the gas"], "method": {"structure": "The lowest form found of the neutral, a triplet, from starts that the learned potential OrbMol-v2 proposed. It was relaxed in ωB97X-D3(BJ), in PySCF.", "cross_section": "The binary-encounter-Bethe (BEB) model of Kim and Rudd (Phys. Rev. A 50, 3954), a formula with no fitted constant, on the binding and kinetic energies of Hartree–Fock orbitals from PySCF 2.15.1. Those are in def2-TZVP. The level with the largest share (99%) of the orbital that ωB97X-D3(BJ)'s ion lacks is moved to ωB97M-V's vertical ionisation energy, as is any that lies above that, and the others keep Hartree–Fock's energies, which are often too deep. The rates depend strongly on those levels, so they're rougher than the peak. It's the total over all the ions that a collision gives, but leaves out excitation followed by autoionisation. Orbitals of like energies are listed together. Atoms beyond Ne have that basis uncontracted, and SBKJC core potentials, after Huo and Kim (Chem. Phys. Lett. 319, 576). Ionisation from those cores is left out.", "on_G₀W₀'s_levels": "The same sum, on ωB97X-D3(BJ)'s orbitals in that basis, with their binding energies from PySCF's G₀W₀ (density-fitted, by analytic continuation), and with no level moved. Each estimates a band of the photoelectron spectrum, without spin–orbit coupling, though beyond about 20 eV a real band often breaks up into satellites. Levels that DFT puts deeper than 40 eV only keep DFT's energies, and are marked so. A level's make-up is Löwdin's, in the free atoms' orbitals. Each spin has levels of its own, which only roughly stand for the ion's multiplets.", "dipole_and_polarisability": "ωB97M-V without its VV10 term, in PySCF, with all electrons in x2c-TZVPPall and diffuse functions. The polarisability is the electronic part alone, from the dipole in small static fields."}, "checks_against_measurements": ["On 1 measured peak cross section of a transition metal's compound, BEB on Hartree–Fock's levels is off by 0.30 Å² (2.0%), but that is too few to judge. BEB on G₀W₀'s levels is off by 9.7%.", "The rates, and the cross sections away from the peak, aren't checked.", "On 23 measured first photoelectron bands of transition metals' compounds (mostly closed shells), G₀W₀ is off by a mean of 0.25 eV (2.6%) and at most 0.7 eV, which passes the limit of 5% that was set beforehand. Their deeper levels aren't checked.", "On 16 measured polarisabilities (of hydrides, halides, three metallocenes and OsO4), ωB97M-V is off by a mean of 0.31 Å³ (3.6%), which passes the limit of 6% that was set beforehand, as do its trends. It had no case like this one, so this counts as unchecked."], "vertical_ionisation_energy_eV": {"ωB97M-V": 6.06, "PBE0-D3(BJ)": 6.05, "r²SCAN-D4": 6.07, "B2GP-PLYP-D3(BJ)": 6.0, "CCSD(T)": 6.09}, "Hartree–Fock_orbitals_[binding_eV,kinetic_eV,electrons]": [[7.8, 68.8, 1, "moved to the ionisation energy"], [9.1, 30.3, 4], [10.5, 99.8, 1], [11.2, 50.7, 4], [14.4, 29.3, 2], [14.4, 36.6, 4], [15.1, 34.2, 4], [16.0, 33.6, 4], [16.1, 51.1, 2], [19.3, 26.0, 2], [20.2, 35.6, 4], [23.9, 43.8, 2], [26.2, 41.3, 4], [31.9, 39.0, 2], [34.6, 71.1, 2], [46.3, 64.6, 3], [50.0, 64.8, 3], [76.6, 36.8, 1], [79.7, 36.8, 1], [305.8, 435.9, 12], [557.8, 794.4, 2]], "BEB_cross_section_Å²": {"8 eV": 0.236, "10 eV": 0.774, "12 eV": 1.82, "15 eV": 3.57, "20 eV": 7.33, "30 eV": 13.0, "50 eV": 17.8, "70 eV": 18.9, "100 eV": 18.6, "200 eV": 15.0, "500 eV": 8.92, "1000 eV": 5.44}, "its_peak": {"eV": 76, "Å²": 19.0}, "BEB_rate_coefficient_for_Maxwellian_electrons_m³_per_s": {"kT = 2 eV": {"value": 1.1e-15, "with_the_methods'_highest_and_lowest_ionisation_energies": [1.1e-15, 1.1e-15]}, "kT = 3 eV": {"value": 5.9e-15, "with_the_methods'_highest_and_lowest_ionisation_energies": [5.9e-15, 6e-15]}, "kT = 5 eV": {"value": 3e-14, "with_the_methods'_highest_and_lowest_ionisation_energies": [3e-14, 3e-14]}, "kT = 10 eV": {"value": 1.4e-13, "with_the_methods'_highest_and_lowest_ionisation_energies": [1.4e-13, 1.4e-13]}}, "on_G₀W₀'s_levels": {"G₀W₀_levels_[binding_eV,kinetic_eV,electrons,make-up]": [[6.1, 67.0, 1, "63% Ti 3d, 30% Ti 4s"], [7.0, 96.6, 1, "92% Ti 3d"], [9.0, 34.6, 4, "84% C 2p"], [10.2, 52.5, 4, "59% O 2p"], [13.2, 33.2, 2, "80% C 2p"], [13.2, 37.1, 4, "78% C 2p"], [13.8, 35.1, 4, "70% C 2p, 25% H 1s"], [14.7, 51.1, 2, "46% O 2p, 32% C 2p"], [14.9, 32.5, 4, "49% C 2p, 25% H 1s"], [17.6, 26.4, 2, "56% C 2p, 30% H 1s"], [18.0, 36.4, 4, "48% C 2p, 25% C 2s"], [21.4, 45.9, 2, "36% C 2s, 32% H 1s"], [22.5, 42.1, 4, "55% C 2s, 29% C 2p"], [26.9, 39.8, 2, "63% C 2s, 24% C 2p"], [29.5, 71.1, 2, "63% O 2s"], [41.5, 64.2, 3, "98% Ti 3p", "DFT's"], [43.2, 64.5, 3, "98% Ti 3p", "DFT's"], [66.7, 36.5, 1, "97% Ti 3s", "DFT's"], [68.3, 36.7, 1, "97% Ti 3s", "DFT's"], [279.8, 435.5, 12, "99% C 1s", "DFT's"], [521.9, 793.8, 2, "100% O 1s", "DFT's"]], "BEB_cross_section_Å²": {"8 eV": 0.304, "10 eV": 0.994, "12 eV": 2.31, "15 eV": 4.58, "20 eV": 9.05, "30 eV": 15.4, "50 eV": 20.5, "70 eV": 21.6, "100 eV": 21.1, "200 eV": 16.9, "500 eV": 9.99, "1000 eV": 6.08}, "its_peak": {"eV": 74, "Å²": 21.7}, "BEB_rate_coefficient_for_Maxwellian_electrons_m³_per_s": {"kT = 2 eV": 1.4e-15, "kT = 3 eV": 7.5e-15, "kT = 5 eV": 3.7e-14, "kT = 10 eV": 1.6e-13}, "agreement": "Its first level, at 6.06 eV, is within 1% of ωB97M-V's vertical ionisation energy. Its peak is 14% above that on Hartree–Fock's levels, and its rate at kT = 3 eV is 26% above theirs."}, "in_ωB97M-V": {"dipole_moment_D": 0.22, "mean_polarisability_Å³": 16.1}, "atoms_in_ωB97X-D3(BJ)_Å": "Ti 0.000 0.000 0.000; C -0.182 1.755 -1.623; C 0.913 2.074 -0.785; C 1.891 1.056 -0.929; C 1.398 0.103 -1.864; C 0.112 0.538 -2.291; H -1.098 2.339 -1.728; H 0.988 2.946 -0.134; H 2.858 1.021 -0.425; H 1.923 -0.786 -2.213; H -0.529 0.036 -3.017; C -1.262 -1.851 2.316; O -0.724 -1.034 1.323; H -2.247 -2.250 2.010; H -0.598 -2.710 2.527; H -1.401 -1.290 3.258", "run_times": ["ωB97X-D3(BJ) relaxations of a neutral species, with its vibrations, and its single points in four functionals and with spin–orbit coupling, and its ions at that structure, its Hartree–Fock orbitals and its dipole in small fields, in PySCF (16 atoms): 2,156 s on 8 vCPUs (AMD EPYC).", "ωB97X-D3(BJ) single points of a neutral and its cation, with the neutral's Hartree–Fock orbitals and G0W0 levels, in PySCF (16 atoms): 285 s on 8 vCPUs (Intel Xeon)."]}